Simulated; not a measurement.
{"formula": "Sr2Pt3AgGe4", "space_group": "P-4m2", "property": "electric field gradients and quadrupole couplings", "method": {"name": "r²SCAN", "program": "dft", "known_error": "These runs use's own PAW data, which differ from the ground state's."}, "notes": ["The gradients are for atoms at rest. Vzz is the tensor's principal value of largest size. A coupling is the size of eQVzz/h, for the isotope's tabulated quadrupole moment Q (Stone, IAEA, INDC(NDS)-0833, 2021). A site's number counts its element's sites in the structure's order.", "Spin–orbit coupling is left out, which can move the gradients at and beside Pt. In our tests it moved some heavy elements' by next to nothing, and Bi's in Bi₂Se₃ by over half."], "caution": "Some of these results are doubtful; see the notes after them.", "structure": {"cell": {"a": 4.452, "c": 10.123}, "sites": [["Sr", "2g", 0, 0.5, 0.254], ["Pt", "1a", 0, 0, 0], ["Pt", "2g", 0, 0.5, 0.6187], ["Ag", "1b", 0.5, 0.5, 0], ["Ge", "1c", 0.5, 0.5, 0.5], ["Ge", "1d", 0, 0, 0.5], ["Ge", "2g", 0, 0.5, 0.8671]], "relaxed_in": "r²SCAN", "starting_structure": "a calculated one from the Alexandria database"}, "values": {"sites": {"Sr": {"Vzz_1e21_V_per_m2": 1.44, "asymmetry": 0.92, "isotope": "87Sr", "quadrupole_coupling_size_MHz": 10.6, "highest_NQR_line_MHz": 1.64}, "Pt1": {"Vzz_1e21_V_per_m2": 6.18, "asymmetry": 0.0, "Vzz_axis": "along c"}, "Pt2": {"Vzz_1e21_V_per_m2": 1.56, "asymmetry": 0.13, "Vzz_axis": "at right angles to c"}, "Ag": {"Vzz_1e21_V_per_m2": 4.09, "asymmetry": 0.0}, "Ge1": {"Vzz_1e21_V_per_m2": -6.57, "asymmetry": 0.0, "isotope": "73Ge", "quadrupole_coupling_size_MHz": 31.1, "highest_NQR_line_MHz": 5.19}, "Ge2": {"Vzz_1e21_V_per_m2": -6.81, "asymmetry": 0.0, "isotope": "73Ge", "quadrupole_coupling_size_MHz": 32.3, "highest_NQR_line_MHz": 5.38}, "Ge3": {"Vzz_1e21_V_per_m2": -0.41, "asymmetry": 0.72, "isotope": "73Ge", "quadrupole_coupling_size_MHz": 1.97, "highest_NQR_line_MHz": 0.314}}}, "ground_state": {"method": "r²SCAN", "program": "dft", "energy_above_hull_meV_per_atom": 22, "magnetic_order": "none"}, "notes_on_the_results": {"notes": ["At Pt1, a coarser mesh of k-points changes the gradient by 7%.", "At Pt2, a coarser mesh of k-points changes the gradient by 24%.", "By Löwdin's projections in the DFT code, Pt1's d orbitals hold 9.04 electrons, and dxy + dx²−y² − (dxz + dyz)/2 − dz² is −0.03, with z along the axis of Vzz; Pt2's d orbitals hold 8.95 electrons, and dxy + dx²−y² − (dxz + dyz)/2 − dz² is +0.04, with z along the axis of Vzz. These counts move charge from anions to cations, so they compare only between sites with like neighbours, and to about 0.03 electron. A positive imbalance makes Vzz more positive, but uneven p orbitals, which aren't counted, often outweigh it.", "The gradient at Pt1 and Pt2 is what is left of large parts that cancel.", "At Sr, Ag, Ge1, Ge2 and Ge3, a coarser mesh of k-points may change the gradient by up to a quarter, or by 0.04 × 10²¹ V/m² where it is small.", "We haven't compared a gradient at Pt1 and Pt2 with measurement, so the known error doesn't cover it.", "Where the asymmetry is near 1, Vzz's sign and axis say little."]}, "run_times": {"this_property": ["r²SCAN single point with electric field gradients (10 atoms, 1,960 k-points): 2.7 min on 4 vCPUs (Intel Xeon).", "r²SCAN single point with electric field gradients on a coarser k-mesh as a check (10 atoms, 968 k-points): 45 s on 4 vCPUs (Intel Xeon).", "r²SCAN single point (10 atoms, 432 k-points): 43 s on 4 vCPUs (AMD EPYC).", "Together these used 17 vCPU-minutes."]}}